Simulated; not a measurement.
{"formula": "Rb2K2CdAs2", "space_group": "R-3m", "property": "refractive index and optical absorption", "method": {"name": "r²SCAN+rVV10 by independent particles, moved to HSE06's gap, without excitons, local fields, phonons or spin–orbit coupling", "program": "dft", "known_error": "In our tests on 54 crystals with direct gaps over 1.2 eV, it missed the refractive index measured below the gap by 3% on average, while Abbe numbers were about a quarter too high, and absorption near the edge was often only half the measured."}, "notes": ["The onsets share the error of HSE06's gap. In our tests on 150 semiconductors to which it gave 1 to 4 eV, HSE06 missed the measured gap by 0.3 eV on average, and was up to about 1 eV too narrow in ionic ones."], "caution": "Some of these results are doubtful; see the notes after them.", "structure": {"cell": {"a": 5.922, "c": 27.468}, "sites": [["Rb", "6c", 0, 0, 0.3899], ["K", "6c", 0, 0, 0.2085], ["Cd", "3a", 0, 0, 0], ["As", "6c", 0, 0, 0.0903]], "relaxed_in": "r²SCAN+rVV10", "starting_structure": "a calculated one, made by putting other elements into a structure from the Materials Project or the Crystallography Open Database and relaxing it with the learned potential PET-OMat"}, "values": {"refractive_index_at_long_wavelengths": 2.33, "electronic_permittivity": 5.43, "refractive_index_at_589_nm": 2.92, "refractive_index_at_589_nm_by_polarisation": {"across c": 2.51, "along c": 3.61}, "birefringence_at_long_wavelengths": 0.556, "birefringence_at_589_nm": 1.094, "abbe_number": null, "onset_of_direct_absorption_at_1_per_μm_eV": 1.89, "onset_above_band_gap_eV": 0.7, "onset_of_direct_absorption_at_10_per_μm_eV": 2.52, "direct_absorption_at_589_nm_per_μm": 3.4, "efficiency_of_an_ideal_solar_cell_0.5_μm_thick_by_direct_absorption_percent": 15.9}, "ground_state": {"method": "r²SCAN+rVV10", "program": "dft", "energy_above_hull_meV_per_atom": 6, "magnetic_order": "none"}, "notes_on_the_results": {"notes": ["Every transition is moved up by 0.34 eV, which makes the least direct gap 1.37 eV, as in HSE06. The band gap in HSE06 is 1.19 eV, and without phonons nothing is absorbed between the two.", "The transition across r²SCAN+rVV10's least direct gap, at Γ, is forbidden or nearly so: its Kane energy 2|p|²/m is under 0.01 eV. The first transition at that point whose mean Kane energy is 1 eV or more lies 0.51 eV higher.", "Direct absorption that is under 1 per μm, but can still matter in a thick piece, begins at the least direct gap of 1.37 eV.", "Some polarisation reaches 1 per μm at 1.88 eV, and at 2.14 eV all of them do, a spread of 0.27 eV. By axis, it is first reached at 1.88 eV across c and 2.14 eV along c.", "Up to 8 eV, the mean ε₂, smoothed by 0.1 eV, has peaks of 9.8 at 2.7 eV, 4.7 at 4.5 eV and 4.9 at 5.2 eV.", "Light of 589 nm lies above the direct gap, so the index there is the real part of a complex one, which we haven't tested and which can change fast with the wavelength. The mean index rises by 1.0317 from 656 to 486 nm, for an Abbe number of 1.9, which doesn't count, since the crystal absorbs at or near those wavelengths.", "Sunlight (AM1.5G) offers 40.6 mA/cm² above the band gap of 1.19 eV, of which a film 500 nm thick on a mirror, with no reflection at its front, absorbs 19.8 by direct transitions. With only the radiative loss of a perfect absorber with that gap, a film's efficiency would be 15.9%.", "The remaining notes are on the crystal's structure and ground state.", "At its size, the gap in r²SCAN+rVV10 is typically 20 to 40% too narrow, by our tests, and can be under half the real one."]}, "run_times": {"this_property": ["HSE06 single point with band energies (7 atoms, 64 k-points, bands at 2 k-points): 27 s on 16 vCPUs (Intel Xeon).", "r²SCAN+rVV10 single point with independent-particle optics (7 atoms, 108 k-points, 90 bands, k·p interpolation between the k-points): 61 s on 4 vCPUs (Intel Xeon).", "r²SCAN+rVV10 single point with independent-particle optics (7 atoms, 108 k-points, 1 k-point for the optics, 13 empty bands): 31 s on 4 vCPUs (Intel Xeon).", "Together these used 13 vCPU-minutes."]}}